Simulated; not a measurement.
{"film": "amorphous In–Ga–Zn oxide (In:Ga:Zn = 4:1:1)", "defect": "an oxygen vacancy", "method": "Plane-wave PAW DFT in VASP 6.6.1, with the potentials In_d, Ga_d_GW, Zn, O and H, at 450 eV, in a periodic amorphous cell of about 72 metal atoms, made self-consistent at the one k-point (¼, ¼, ¼). Each run begins with a rough one in PBEsol, which in a charged cell gives a BRMIX warning, as it starts from neutral atoms. Every run is a single point at a structure that r²SCAN relaxed in our DFT code, in a cell that a learned potential had quenched. A defect's structure is a minimum from a search about one site. It needn't be the lowest there, nor its charge the stable one. The cell has one defect for about 100 O, and a uniform background cancels any charge. Its O are matched to the perfect film's by the least movement, which also names any vacant site, and a distance from the defect is from the nearest of that site and its H. r²SCAN and LAK are meta-GGAs, and HSE06 is a screened hybrid. A shift is a core electron's binding energy, as XPS sees it, less its element's mean in the perfect cell. An initial-state shift has no hole, and is that of the depth of r²SCAN's 1s level, for the metals too. A shift with the hole comes from the cost in total energy of taking an electron from one atom's O 1s, In 3d, Ga 2p or Zn 2p shell and out of the cell, while the valence electrons relax, without spin, and the atoms and the other core electrons are held. That cost less the 1s level's depth is set against its mean over eight O, or two atoms of that metal, drawn at random from the perfect cell, and the difference is added to the initial-state shift. A defect's cell is aligned with the perfect one on the levels of the half of the atoms that lie furthest from the defect. The atoms described are any hydroxyl's O, the nearest metal to any H on metal and, where electrons are trapped, the nearby metal or pair of metals whose spheres gain most s electrons in r²SCAN. Beside an H, those must also match the metals that hold the electrons in our DFT code. If that leaves no O or no metal, the most changed one is added, which is that within 4 Å whose 1s level the defect moves most, up or down. In, Ga and Zn count as bonded to O within 2.65, 2.35 and 2.5 Å, and to H within 2.45, 2.2 and 2.25, and H to O within 1.3.", "film's_making": "The film is modelled by 7 cubic, periodic and stoichiometric cells of 174 atoms, with no surface and no hydrogen of their own. A learned potential cooled each from a melt, at 10 K/ps from 1,900 to 700 K, at no pressure. 1 more of this film's cells was dropped for beginning to crystallise. r²SCAN relaxed the cells to zero pressure, though a cube keeps a shear stress of about 1 GPa, and aged them: it put a vacancy (neutral, and +2) or a proton at each O, or a hydride beside each metal atom, relaxed, undid that and relaxed again, and kept any form that was over 0.04 eV lower with no O–O or metal–metal bond. A wider search can still find lower ones. A sputtered or ALD film isn't made so, and its structure may differ.", "known_errors": "An initial-state shift can have the wrong sign beside a defect: in our first 450 or so defects, r²SCAN's hole added 0.4 to 1.0 eV at a hydroxyl, and took 0.3 to 1.0 eV from a metal with trapped electrons, 0.2 ± 0.1 from a hydride's metal and 0.1 ± 0.2 from an O beside a vacancy. Beside a charged defect that was alone, with no free carriers, the shifts would be roughly 0.2 eV higher for each positive charge and lower for each negative one, which can be 100% of them, and that isn't added. The few drawn atoms leave the zero of the shifts with a hole unsure by about 0.04 eV, or 8% of a shift of 0.5 eV. In five defects' cells, a cutoff of 600 eV or four k-points moved r²SCAN's shifts by at most 0.01 eV, or 2% of their mean size. Between gases, such shifts were within about 5% of those of PySCF with all electrons, though each metal had only two or three gases. No larger cell was tried, and no second code has repeated a film.", "lab_check": "Against hydroxyls' measured O 1s shifts in eight crystalline hydroxides and oxyhydroxides, r²SCAN's were 14% (0.16 eV) off on average, mostly too small, which passes our bar of 25%. LAK's and HSE06's were 12% off. In amorphous InGaZnO₄, ZnGa₂O₄ and ZnAl₂O₄, seven separations of O 1s from a metal's line, less the same in that metal's own oxide, were 92% (0.23 eV) off in r²SCAN, which misses that bar, though the sources themselves scatter by 0.1 to 0.3 eV. The shifts of metal–metal bonds in GaSe and InSe had the right sign and were 33% too small, but are too few for a test. No shift at a vacancy or a hydride was checked.", "series": "XPS shifts: oxygen vacancies in amorphous In–Ga–Zn oxide (In:Ga:Zn = 4:1:1)", "cell": {"name": "cell 5, site 165", "atoms_with_no_defect": "In48 Ga12 Zn12 O102", "side_Å": 13.17, "film's_density_g/cm³": 6.37}, "charge": "+2", "metals_about_the_vacant_site_in_the_perfect_film": "In2Zn", "atoms_within_4_Å_of_the_defect_or_described_below,_by_their_numbers_in_this_cell,_xyz_in_Å": "the vacant site: 0.00 0.00 0.00; O 137: 2.16 0.68 -0.27; In 8: -2.23 -0.50 0.32; Zn 65: 1.26 0.67 -1.94; In 6: 2.24 -1.14 0.80; O 131: 0.79 -0.94 2.36; O 80: -1.92 0.97 1.88; Zn 63: -0.09 0.77 2.76; O 155: 0.47 2.40 -1.64; O 107: -1.61 -2.25 1.16; O 105: -2.69 1.07 -0.91; O 83: 1.47 -2.70 -0.28; In 39: 1.62 2.67 0.28; O 92: 1.02 -0.71 -3.10; Zn 69: -1.50 2.30 -1.98; O 150: 1.11 2.29 2.40; O 102: -2.97 -1.67 -1.45; In 26: -0.26 -3.75 0.45", "about_this_form": ["A wider search in r²SCAN has since found a lower form at this site and charge."], "atoms": [{"line": "O 1s of atom 137", "is": "the most changed O within 4 Å", "neighbours_(and_how_many_O_each_metal_has)": "Zn at 1.90 Å (3 O), In at 2.11 Å (5 O), In at 2.14 Å (6 O), In at 2.46 Å (6 O)", "from_the_defect_Å": 2.28, "in_the_perfect_film": "Zn at 2.00 Å (4 O), In at 2.14 Å (6 O), In at 2.18 Å (6 O), In at 2.18 Å (5 O)", "moved_from_there_Å": 0.42, "initial-state_shift_in_r²SCAN_eV": 0.09, "of_which_the_change_from_the_perfect_film_eV": 0.71, "shift_with_the_hole_eV": {"r²SCAN": 0.1, "LAK": 0.09, "HSE06": 0.07}}, {"line": "Zn 2p of atom 65", "is": "the most changed metal within 4 Å", "neighbours": "O at 1.82, 1.90 and 1.92 Å; nearest metal In at 3.01 Å", "from_the_defect_Å": 2.4, "in_the_perfect_film": "O at 1.88, 1.98, 1.99 and 2.00 Å; nearest metal In at 2.92 Å", "moved_from_there_Å": 0.44, "initial-state_shift_in_r²SCAN_eV": 0.82, "of_which_the_change_from_the_perfect_film_eV": 1.12, "shift_with_the_hole_eV": {"r²SCAN": 0.59, "LAK": 0.56, "HSE06": 0.64}}], "other_atoms_within_4_Å": {"columns": "the atom (and its neighbours), its distance from the defect in Å, its initial-state shift in r²SCAN, and the change in that from the perfect film, in eV", "rows": ["In 8 (5 O, was 6 O) 2.30 0.26 0.77", "In 6 (5 O) 2.64 0.11 0.48", "O 131 (InGaZn) 2.66 0.05 0.12", "O 80 (In3Zn) 2.86 0.31 0.21", "Zn 63 (4 O) 2.87 -0.04 0.07", "O 155 (InZn3) 2.94 0.28 0.38", "O 107 (In3) 3.00 0.06 0.33", "O 105 (In2Zn, was In3Zn2) 3.03 -0.22 0.25", "O 83 (In2Ga) 3.09 0.20 0.27", "In 39 (6 O) 3.14 0.06 0.11", "O 92 (In2Zn) 3.34 0.28 0.30", "Zn 69 (5 O) 3.39 -0.36 -0.03", "O 150 (In3Zn) 3.49 0.21 0.05", "O 102 (In4) 3.70 0.21 0.05", "In 26 (6 O, was 5 O) 3.78 0.15 0.04"]}, "initial-state_shifts_in_r²SCAN_of_the_cell's_101_O": {"mean_change_from_the_perfect_film_of_the_10_within_4_Å_eV": 0.27, "greatest_eV": {"here": 0.97, "at_the_same_sites_in_the_perfect_film": 0.86}, "number_over_+0.8_eV": {"here": 1, "at_the_same_sites_in_the_perfect_film": 1}}, "rough_addition_to_the_shifts_beside_the_defect_if_it_were_alone,_with_no_background_or_free_carriers,_as_a_point_charge_in_the_film's_calculated_static_permittivity_eV": 0.36, "mean_seconds_for_one_hole_on_16_vCPUs,_with_the_last_two_starting_from_r²SCAN's_orbitals": {"the start in PBEsol": 276, "r²SCAN": 465, "LAK": 625, "HSE06": 2947}, "run_times": ["r²SCAN ground state, with core levels and field gradients, in VASP, 2 runs (173 to 174 atoms): 583 to 978 s each on 16 vCPUs (AMD EPYC).", "single points with a core hole in r²SCAN, then LAK, then HSE06, in VASP, 2 runs (173 atoms): 3,604 to 5,026 s each on 16 vCPUs (AMD EPYC).", "LAK ground state, with core levels and field gradients, in VASP (173 atoms): 1,148 s on 16 vCPUs (Intel Xeon).", "HSE06 ground state, with core levels and field gradients, in VASP (173 atoms): 3,483 s on 16 vCPUs (AMD EPYC)."]}